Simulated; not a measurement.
{"formula": "CaCuSb", "space_group": "P6_3/mmc", "property": "optical response and colour of a metal", "method": {"name": "r²SCAN", "program": "dft", "known_error": "In our tests on 21 metals, its reflectance near 633 nm missed the measured one by 4 percentage points in the median, but by 19 to 28 in copper, TiN and AuAl₂, and in an earlier test by 38 in VN."}, "notes": ["The spectrum is that of independent particles, without local fields or spin–orbit coupling. The free electrons' damping isn't calculated, but taken as 0.1 eV. The transitions between bands are smeared by 0.1 eV, and their lifetimes, which would smooth peaks and dips, are left out.", "A reflectance is a flat surface's at normal incidence, and the colour is that of its mirror reflection in daylight. They and ε are means over polarisations. The film is free-standing and has that mean ε, and the sunlight is AM1.5G. The sphere is far smaller than the wavelength, and a value for a range is a mean over photon energy.", "r²SCAN puts the filled d bands of Cu too high, so any transitions from them begin too low, in a true metal by some tenths of an eV."], "caution": "Some of these results are doubtful; see the notes after them.", "structure": {"cell": {"a": 4.432, "c": 8.24}, "sites": [["Ca", "2a", 0, 0, 0], ["Cu", "2c", "1/3", "2/3", 0.25], ["Sb", "2d", "1/3", "2/3", 0.75]], "relaxed_in": "r²SCAN", "starting_structure": "a calculated one from the Open Quantum Materials Database"}, "values": {"unscreened_plasma_energy_of_free_electrons_eV": null, "polarisation_of_plasmon_and_onset": "none, as they are those of the mean ε", "lowest_plasmon_eV": null, "interband_onset_eV": 1.42, "reflectance_percent": {"450 nm": 53, "550 nm": 54, "633 nm": 54, "650 nm": 54}, "permittivity_at_633_nm": {"ε1": 23, "ε2": 25}, "interband_ε2": {"0.5 eV": 0.0, "0.75 eV": 0.0, "1 eV": 0.05, "1.25 eV": 0.35, "1.5 eV": 1.6, "2 eV": 25, "3 eV": 11, "5 eV": 6.8}, "colour_CIELAB": {"L*": 79, "a*": -1, "b*": 1, "C*": 2}, "sunlight_absorbed_by_an_opaque_piece_percent": 54, "daylight_through_a_10_nm_film_percent": 16, "width_of_hyperbolic_range_eV": 0.0, "absorption_of_a_small_sphere_in_water_um2_per_um3": {"400 to 700 nm": 13, "700 to 1350 nm": 0.31}, "mean_interband_ε2_from_800_to_2500_nm": 0.33}, "ground_state": {"method": "r²SCAN", "program": "dft", "energy_above_hull_meV_per_atom": 0, "magnetic_order": "none"}, "notes_on_the_results": {"notes": ["In this method it is a semimetal, whose few free carriers depend on how the Fermi level is smeared. Their plasma energy comes out about 0.5 eV (0.6 across c and 0.3 along c), which is too rough to count as a value, and the plasmon gets none either.", "Up to 8 eV, the mean ε₂ of the transitions between bands has local peaks of 27 at 2.4 eV, 11 at 4.0 eV and 7.6 at 6.0 eV. It first reaches 1 at 1.42 eV.", "At 633 nm, depending on the polarisation, it reflects 52% across c and 58% along c, a contrast of 6 points.", "Between 0.5 and 5 eV, a small sphere of it in water absorbs with its most prominent peak at 3.20 eV, where its cross-section for each volume is 34 μm² per μm³ and ε is −1.2 + 9.0i for the polarisation that absorbs most. By 5 eV that cross-section has risen further, to 63. The sphere's plasmon needs ε₁ near −3.5 and a small ε₂.", "From 4.22 eV to 6.21 eV, ε₁ is negative for one polarisation and positive for another, and that is the widest of several such stretches. But to count as hyperbolic it has to be larger in size than ε₂ in both, and no such range is 0.05 eV wide. Within that stretch it comes nearest at 5.27 eV, where ε is −2.8 + 6.0i across c and 1.9 + 4.0i along c.", "The remaining notes are on the crystal's structure and ground state.", "The crystal's relaxation began in space group P6_3mc with 6 atoms in the primitive cell, and ended within 0.03 Å of the higher symmetry of space group P6_3/mmc.", "The ground state's bands, in r²SCAN, touch or overlap only slightly, and that functional can close a real gap.", "Spin–orbit coupling takes the ground state's density of states at the Fermi level from 0.02 to 0.06 per eV per atom."]}, "run_times": {"this_property": ["r²SCAN single point with independent-particle optics (6 atoms, 600 k-points, 94 bands, k·p interpolation between the k-points): 56 s on 4 vCPUs (Intel Xeon)."]}}